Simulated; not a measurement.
{"subject": "A step of wet etching: the Hf–O bond of Hf(OH)₃–OHf(OH)₃, attacked in water by H₃PO₄, with 1 further water molecule", "context": "The cluster is a free molecule that stands for one site of HfO₂, with no lattice to hold it. A metal starts with at most four neighbours here, fewer than it has in many solids, and so may react far more easily than its film. Its levels include its uptake of water, which is taken to be fast, so they aren't like for like with a nonmetal's. It can take up only the case's own few waters, which it shares with any second metal, so it may still have too few. The etchant is met in hot phosphoric acid. Clusters and etchants are crossed systematically, so this needn't be a workable etch, and one step's rate isn't a film's etch rate.", "cluster_smiles": "[OH][Hf]([OH])([OH])[O:2][Hf:1]([OH])([OH])[OH]", "etchant_smiles": "[OH:3]P(O)(O)=O", "numbered_atoms": "1 is the centre, 2 leaves it, and 3 or an atom like it attacks. Protons on N, O, S and halogens are free to move, so the names are of the starting forms.", "total_charge": 0, "method": {"search": "A learned potential (OrbMol-v2), with a correction for the solvent that we fitted to DFT, searched at random for the complexes, intermediates and saddles, with protons passing directly or by way of the other molecules. It kept only paths on which the named etchant breaks the named bond, though a water may bind the centre too, and which leave the cluster's other bonds whole. So an attack by another of the molecules, on another bond or on a capping group may be faster. It also left out structures with a further bridge to a metal, which can be much lower. Most of that search ran on a quicker network that we taught to copy the potential, which then refined the lowest. A second search tried more of the waters on each metal, and other ways of sharing them and their protons, at the minima and saddles of the likelier paths, and a third did so again at those that then seemed to decide the barrier. DFT converged those that seemed clearly lower, and ωB97M-V chose among them. B3LYP-D4 binds each of a metal's ligands about 10 kJ/mol more weakly than ωB97M-V. That, and its liking for H₃O⁺, were then allowed for in choosing those forms, the paths and the side wells. All structures are closed shells, so no path by way of radicals, or of the solid's own electrons and holes, was searched.", "structures_and_vibrations": "B3LYP-D4 in PySCF, in a C-PCM continuum of water with SMD's radii (but at least 2 Å for metals), then converged the lowest candidates, followed each saddle downhill to both its ends by relaxations in short steps, and gave the vibrations, by differences of its forces. Its basis is def2-SVP on H to F, and def2-TZVP on heavier atoms without the main groups' f functions, with diffuse functions on N, chalcogens and halogens. Every structure, vibration and energy here is from DFT or beyond. ", "energies": "Final energies are single points by PySCF, in the def2-TZVPD basis with density fitting, in SMD's continuum of water at 25 °C, with SMD18's radii for Br and I and at least 2 Å for each metal. Elements past Kr have def2's scalar-relativistic core potentials, and there is no other relativity, no spin–orbit coupling and no counterpoise correction. The second continuum is C-PCM, with 1.2 times the van der Waals radii (1.32 Å for H, and at least 2.4 Å for metals) and no surface tensions. The values in a vacuum are on the same structures. There most ions with two or more negative charges don't bind their last electrons, which only the basis holds in. CCSD(T) is a composite estimate of its basis limit in a vacuum, with ωB97M-V's solvation energy added: Hartree–Fock in quadruple zeta, MP2's correlation extrapolated from triple and quadruple zeta (both by PySCF), and Psi4's DLPNO-CCSD(T) less its local MP2 in triple zeta, with its normal cut-offs, but for a tight one on pairs and looser ones on triples. The bases are jun-cc-pV(n+d)Z for H, B to F and Al to Cl, cc-pwCVnZ for the d block, and aug-cc-pwCVnZ less its highest diffuse shell for the heavier p block, with core potentials from Cu on. The d block's outer cores and the heavier p block's d shells are correlated, and other cores are frozen. On 14 small reactions of ours, the local approximation was 0.014 eV (0.6% of their mean size) from canonical CCSD(T) on average, and at most 0.04 eV (3%), and bound every complex a little too weakly.", "charges_and_bond_orders": "Charges, Wiberg's bond orders (both in intrinsic atomic orbitals) and frontier levels are ωB97M-V's in SMD. Atoms are numbered by their lines in that point's own structure, and angles are in degrees.", "free_energies": "A free energy adds to each method's energy the zero-point and thermal terms of a rigid rotor and harmonic oscillator, with Grimme's free-rotor entropy for soft modes, at 1 mol/L. Each state is the lowest arrangement that was found for it, with no symmetry number or entropy of conformers, so values are for one bond. Changes of conformer and of hydrogen bonds, the moves of protons away from an intermediate's centre or within the reactants' and products' complexes, and a metal's uptake of water are all taken to be fast.", "barriers_and_rates": "The barrier is the largest rise in free energy along the path, from the separate reactants, their complex, or any intermediate that is reached before that rise's top. B3LYP-D4, with estimated thermal terms, judges which minima off the path are so reached. But where such a minimum seemed deep enough to raise the barrier, and its way in lay within about 30 kJ/mol of that top, ωB97M-V at 25 °C settles it for all methods. Every method's barrier is along the path that is lowest by ωB97M-V, which needn't be its own lowest. Rates are Eyring's, with no tunnelling or recrossing. The continuum is that of pure water at 25 °C at every temperature, which is a rough stand-in for a hot or concentrated bath, and its own entropy is counted in the energy. Bringing molecules together costs a gas's entropy here, so a barrier from the separate reactants probably grows too fast with temperature, by roughly 15 kJ/mol in 100 K, and these rates give no reliable activation energy."}, "known_errors": "These calculations missed their check against measurements, in every method. On 31 measured rates of molecules in water, ωB97M-V's barriers are 13 kJ/mol (17%) off on average, which is over a hundredfold in rate. It orders 49 of 53 clearly different pairs of molecules' rates rightly, but its differences are about as far off as the measured ones are large. Against 19 etch rates of Si, Ge and their compounds, each taken as one site's barrier, it's 27 kJ/mol (30%) off, and orders only 16 of 21 clear pairs rightly, so it doesn't predict selectivities. Its 22 activation energies are 30 kJ/mol (51%) too low on average. No molecule tested an oxidation, fluoride's attack on Si, or any bond of Si or Ge but Si–O, and nothing tested HfO₂, ZrO₂, a low-k film or any III–V compound but AlN. For metals, ωB97M-V's barriers are 15 kJ/mol (29%) too low on average for eight exchanges on dissolved Al and Ga. Against nine etch rates of metals' oxides they are 44 (54%) too low, and order only 8 of 14 clear pairs rightly. In our own tests, three new searches in place of the one, with an earlier and less thorough way of following them up, moved 102 barriers by 4 kJ/mol (6%) on average, 13 of them by over 10, and by at most 26. Converging and vibrating the structures again in a triple-zeta basis on every atom moved 21 smaller cases' barriers by 1.2 kJ/mol (1.4%) on average, and by at most 4. The forces leave out the grid's response. Adding it, on a finer grid, moved 34 structures' free energies by 0.3 kJ/mol on average (0.4% of a typical barrier), and by at most 3.", "separate_reactants": {"about": "The zero of every level is the cluster alone at 1 mol/L, and the etchant together with its waters at 1 mol/L, each in the continuum. Its metal has taken up no more water there, so the other levels include any that it then binds.", "cluster": {"centre": "Hf6", "centre's_charge": 1.86, "centre's_neighbours": [{"atoms": "Hf6–O5", "group": "O(Hf), which leaves", "length_ang": 1.968, "bond_order": 0.92, "charge": -0.86, "hydrogen_bonds_accepted": 0}, {"atoms": "Hf6–O7", "group": "OH", "length_ang": 1.984, "bond_order": 0.88, "charge": -0.87, "hydrogen_bonds_accepted": 0, "angle_from_the_leaving_atom": 113}, {"atoms": "Hf6–O8", "group": "OH", "length_ang": 2.009, "bond_order": 0.8, "charge": -0.87, "hydrogen_bonds_accepted": 1, "angle_from_the_leaving_atom": 103}, {"atoms": "Hf6–O9", "group": "OH", "length_ang": 1.998, "bond_order": 0.85, "charge": -0.88, "hydrogen_bonds_accepted": 0, "angle_from_the_leaving_atom": 109}], "highest_filled_eV": -10.87, "lowest_empty_eV": 0.514}, "etchant_with_its_waters": {"molecules": "H₃PO₄ + H₂O", "highest_filled_eV": -11.222}}, "mechanism": "binding first: the metal takes a new group, beside its waters or in place of one, and the bond breaks afterwards", "lowest_path_found": [{"point": "the reactants' complex", "molecules": "Hf₂H₉O₈⁺ + H₂PO₄⁻", "free_energy_at_25_C_kJ_per_mol": {"ωB97M-V": -48.1, "PBE0-D3(BJ)": -52.2, "r²SCAN-D4": -55.4, "LC-ωPBE-D3(BJ)": -52.1, "ωB97M-V in C-PCM": -52.5}, "energy_without_thermal_terms_by_ωB97M-V_kJ_per_mol": -122.1, "centre": "Hf6", "centre's_charge": 1.87, "centre's_neighbours": [{"atoms": "Hf6–O5", "group": "O(Hf), which leaves", "length_ang": 1.97, "bond_order": 0.89, "charge": -0.84, "hydrogen_bonds_accepted": 0}, {"atoms": "Hf6–O7", "group": "OH", "length_ang": 1.991, "bond_order": 0.89, "charge": -0.86, "hydrogen_bonds_accepted": 0, "angle_from_the_leaving_atom": 113}, {"atoms": "Hf6–O8", "group": "OH", "length_ang": 2.024, "bond_order": 0.74, "charge": -0.84, "hydrogen_bonds_accepted": 1, "angle_from_the_leaving_atom": 108}, {"atoms": "Hf6–O9", "group": "OH", "length_ang": 1.982, "bond_order": 0.89, "charge": -0.89, "hydrogen_bonds_accepted": 0, "angle_from_the_leaving_atom": 110}]}, {"point": "saddle 1", "what": "Between the two ends of its descents, Hf6–O13 forms.", "unstable_mode_per_cm": "70i", "that_mode_mostly_changes": ["Hf6–O13"], "free_energy_at_25_C_kJ_per_mol": {"ωB97M-V": -48.7, "PBE0-D3(BJ)": -50.7, "r²SCAN-D4": -55.8, "LC-ωPBE-D3(BJ)": -51.9, "ωB97M-V in C-PCM": -60.3}, "energy_without_thermal_terms_by_ωB97M-V_kJ_per_mol": -122.1, "note": "By ωB97M-V, with the thermal terms, it lies under a neighbouring minimum, and so is no barrier from that side.", "centre": "Hf6", "centre's_charge": 1.86, "centre's_neighbours": [{"atoms": "Hf6–O5", "group": "O(Hf), which leaves", "length_ang": 1.971, "bond_order": 0.88, "charge": -0.84, "hydrogen_bonds_accepted": 0}, {"atoms": "Hf6–O7", "group": "OH", "length_ang": 1.978, "bond_order": 0.93, "charge": -0.84, "hydrogen_bonds_accepted": 0, "angle_from_the_leaving_atom": 110}, {"atoms": "Hf6–O8", "group": "OH", "length_ang": 2.028, "bond_order": 0.73, "charge": -0.84, "hydrogen_bonds_accepted": 1, "angle_from_the_leaving_atom": 109}, {"atoms": "Hf6–O9", "group": "OH", "length_ang": 1.999, "bond_order": 0.84, "charge": -0.9, "hydrogen_bonds_accepted": 0, "angle_from_the_leaving_atom": 112}, {"atoms": "Hf6–O13", "group": "O(P)", "length_ang": 3.22, "bond_order": 0.06, "charge": -1.02, "hydrogen_bonds_accepted": 2, "angle_from_the_leaving_atom": 82}], "other_imaginary_modes_counted_as_real_per_cm": ["47i"]}, {"point": "intermediate 1", "what": "an intermediate with the bond whole, and a new group other than water on the metal", "molecules": "Hf₂H₁₁PO₁₂", "free_energy_at_25_C_kJ_per_mol": {"ωB97M-V": -104.5, "PBE0-D3(BJ)": -96.7, "r²SCAN-D4": -103.8, "LC-ωPBE-D3(BJ)": -105.2, "ωB97M-V in C-PCM": -114.3}, "energy_without_thermal_terms_by_ωB97M-V_kJ_per_mol": -182.7, "centre": "Hf6", "centre's_charge": 1.81, "centre's_neighbours": [{"atoms": "Hf6–O5", "group": "O(Hf), which leaves", "length_ang": 1.976, "bond_order": 0.93, "charge": -0.84, "hydrogen_bonds_accepted": 0}, {"atoms": "Hf6–O7", "group": "OH₂", "length_ang": 2.32, "bond_order": 0.3, "charge": -0.7, "hydrogen_bonds_accepted": 0, "angle_from_the_leaving_atom": 168}, {"atoms": "Hf6–O8", "group": "OH", "length_ang": 1.994, "bond_order": 0.87, "charge": -0.87, "hydrogen_bonds_accepted": 0, "angle_from_the_leaving_atom": 103}, {"atoms": "Hf6–O9", "group": "OH", "length_ang": 2.038, "bond_order": 0.73, "charge": -0.85, "hydrogen_bonds_accepted": 1, "angle_from_the_leaving_atom": 91}, {"atoms": "Hf6–O12", "group": "O(P)", "length_ang": 2.058, "bond_order": 0.63, "charge": -0.95, "hydrogen_bonds_accepted": 0, "angle_from_the_leaving_atom": 95}]}, {"point": "saddle 2", "what": "Between the two ends of its descents, H22 moves from O14 to O5.", "unstable_mode_per_cm": "880i", "that_mode_mostly_changes": ["O14–H22", "O5–H22"], "free_energy_at_25_C_kJ_per_mol": {"ωB97M-V": -84.2, "PBE0-D3(BJ)": -79.3, "r²SCAN-D4": -88.3, "LC-ωPBE-D3(BJ)": -88.8, "ωB97M-V in C-PCM": -79.2}, "energy_without_thermal_terms_by_ωB97M-V_kJ_per_mol": -152.1, "centre": "Hf6", "centre's_charge": 1.84, "centre's_neighbours": [{"atoms": "Hf6–O5", "group": "OH(Hf), which leaves", "length_ang": 2.097, "bond_order": 0.6, "charge": -0.83, "hydrogen_bonds_accepted": 0}, {"atoms": "Hf6–O7", "group": "OH₂", "length_ang": 2.228, "bond_order": 0.39, "charge": -0.71, "hydrogen_bonds_accepted": 0, "angle_from_the_leaving_atom": 81}, {"atoms": "Hf6–O8", "group": "OH", "length_ang": 1.992, "bond_order": 0.86, "charge": -0.87, "hydrogen_bonds_accepted": 0, "angle_from_the_leaving_atom": 125}, {"atoms": "Hf6–O9", "group": "OH", "length_ang": 1.983, "bond_order": 0.9, "charge": -0.85, "hydrogen_bonds_accepted": 0, "angle_from_the_leaving_atom": 119}, {"atoms": "Hf6–O12", "group": "O(P)", "length_ang": 2.064, "bond_order": 0.67, "charge": -0.95, "hydrogen_bonds_accepted": 0, "angle_from_the_leaving_atom": 84}], "other_changing_bonds": [{"atoms": "O5–H22", "length_ang": 1.185, "bond_order": 0.43}, {"atoms": "O14–H22", "length_ang": 1.251, "bond_order": 0.38}]}, {"point": "intermediate 2", "what": "an intermediate with the bond whole, and a new group other than water on the metal", "molecules": "Hf₂H₁₁PO₁₂", "free_energy_at_25_C_kJ_per_mol": {"ωB97M-V": -101.6, "PBE0-D3(BJ)": -92.7, "r²SCAN-D4": -99.4, "LC-ωPBE-D3(BJ)": -105.3, "ωB97M-V in C-PCM": -108.8}, "energy_without_thermal_terms_by_ωB97M-V_kJ_per_mol": -176.0, "centre": "Hf6", "centre's_charge": 1.79, "centre's_neighbours": [{"atoms": "Hf6–O5", "group": "OH(Hf), which leaves", "length_ang": 2.248, "bond_order": 0.38, "charge": -0.81, "hydrogen_bonds_accepted": 0}, {"atoms": "Hf6–O7", "group": "OH", "length_ang": 1.954, "bond_order": 0.99, "charge": -0.8, "hydrogen_bonds_accepted": 0, "angle_from_the_leaving_atom": 178}, {"atoms": "Hf6–O8", "group": "OH", "length_ang": 2.048, "bond_order": 0.71, "charge": -0.84, "hydrogen_bonds_accepted": 1, "angle_from_the_leaving_atom": 82}, {"atoms": "Hf6–O9", "group": "OH", "length_ang": 2.006, "bond_order": 0.83, "charge": -0.88, "hydrogen_bonds_accepted": 0, "angle_from_the_leaving_atom": 83}, {"atoms": "Hf6–O13", "group": "O(P)", "length_ang": 2.061, "bond_order": 0.63, "charge": -0.95, "hydrogen_bonds_accepted": 0, "angle_from_the_leaving_atom": 85}]}, {"point": "saddle 3", "what": "Between the two ends of its descents, Hf6–O12 forms.", "unstable_mode_per_cm": "79i", "that_mode_mostly_changes": ["Hf6–O12"], "free_energy_at_25_C_kJ_per_mol": {"ωB97M-V": -84.5, "PBE0-D3(BJ)": -73.9, "r²SCAN-D4": -82.7, "LC-ωPBE-D3(BJ)": -88.9, "ωB97M-V in C-PCM": -88.7}, "energy_without_thermal_terms_by_ωB97M-V_kJ_per_mol": -159.2, "centre": "Hf6", "centre's_charge": 1.81, "centre's_neighbours": [{"atoms": "Hf6–O5", "group": "OH(Hf), which leaves", "length_ang": 2.141, "bond_order": 0.51, "charge": -0.8, "hydrogen_bonds_accepted": 0}, {"atoms": "Hf6–O7", "group": "OH₂", "length_ang": 2.215, "bond_order": 0.41, "charge": -0.7, "hydrogen_bonds_accepted": 0, "angle_from_the_leaving_atom": 79}, {"atoms": "Hf6–O8", "group": "OH", "length_ang": 1.977, "bond_order": 0.92, "charge": -0.84, "hydrogen_bonds_accepted": 0, "angle_from_the_leaving_atom": 144}, {"atoms": "Hf6–O9", "group": "OH", "length_ang": 1.966, "bond_order": 0.96, "charge": -0.82, "hydrogen_bonds_accepted": 0, "angle_from_the_leaving_atom": 106}, {"atoms": "Hf6–O12", "group": "O(P)", "length_ang": 3.096, "bond_order": 0.07, "charge": -1.04, "hydrogen_bonds_accepted": 1, "angle_from_the_leaving_atom": 75}, {"atoms": "Hf6–O13", "group": "O(P)", "length_ang": 2.072, "bond_order": 0.64, "charge": -0.96, "hydrogen_bonds_accepted": 0, "angle_from_the_leaving_atom": 87}]}, {"point": "intermediate 3", "what": "an intermediate with the bond whole, and a new group other than water on the metal", "molecules": "Hf₂H₁₁PO₁₂", "free_energy_at_25_C_kJ_per_mol": {"ωB97M-V": -113.1, "PBE0-D3(BJ)": -95.2, "r²SCAN-D4": -105.3, "LC-ωPBE-D3(BJ)": -114.5, "ωB97M-V in C-PCM": -120.9}, "energy_without_thermal_terms_by_ωB97M-V_kJ_per_mol": -191.7, "centre": "Hf6", "centre's_charge": 1.74, "centre's_neighbours": [{"atoms": "Hf6–O5", "group": "OH(Hf), which leaves", "length_ang": 2.144, "bond_order": 0.52, "charge": -0.78, "hydrogen_bonds_accepted": 0}, {"atoms": "Hf6–O7", "group": "OH₂", "length_ang": 2.286, "bond_order": 0.34, "charge": -0.68, "hydrogen_bonds_accepted": 0, "angle_from_the_leaving_atom": 178}, {"atoms": "Hf6–O8", "group": "OH", "length_ang": 1.985, "bond_order": 0.91, "charge": -0.84, "hydrogen_bonds_accepted": 0, "angle_from_the_leaving_atom": 92}, {"atoms": "Hf6–O9", "group": "OH", "length_ang": 1.991, "bond_order": 0.88, "charge": -0.85, "hydrogen_bonds_accepted": 0, "angle_from_the_leaving_atom": 96}, {"atoms": "Hf6–O10", "group": "O(P)", "length_ang": 2.231, "bond_order": 0.41, "charge": -0.99, "hydrogen_bonds_accepted": 1, "angle_from_the_leaving_atom": 91}, {"atoms": "Hf6–O12", "group": "O(P)", "length_ang": 2.174, "bond_order": 0.49, "charge": -1.01, "hydrogen_bonds_accepted": 0, "angle_from_the_leaving_atom": 97}]}, {"point": "saddle 4", "what": "Between the two ends of its descents, Hf6–O5 breaks.", "unstable_mode_per_cm": "90i", "that_mode_mostly_changes": ["O5–Hf6"], "free_energy_at_25_C_kJ_per_mol": {"ωB97M-V": -69.5, "PBE0-D3(BJ)": -62.1, "r²SCAN-D4": -71.1, "LC-ωPBE-D3(BJ)": -73.4, "ωB97M-V in C-PCM": -67.6}, "energy_without_thermal_terms_by_ωB97M-V_kJ_per_mol": -154.8, "centre": "Hf6", "centre's_charge": 1.82, "centre's_neighbours": [{"atoms": "Hf6–O5", "group": "OH(Hf), which leaves", "length_ang": 3.153, "bond_order": 0.07, "charge": -0.82, "hydrogen_bonds_accepted": 1}, {"atoms": "Hf6–O7", "group": "OH₂", "length_ang": 2.175, "bond_order": 0.45, "charge": -0.71, "hydrogen_bonds_accepted": 0, "angle_from_the_leaving_atom": 92}, {"atoms": "Hf6–O8", "group": "OH", "length_ang": 1.963, "bond_order": 0.97, "charge": -0.81, "hydrogen_bonds_accepted": 0, "angle_from_the_leaving_atom": 169}, {"atoms": "Hf6–O9", "group": "OH", "length_ang": 1.974, "bond_order": 0.93, "charge": -0.82, "hydrogen_bonds_accepted": 0, "angle_from_the_leaving_atom": 71}, {"atoms": "Hf6–O12", "group": "O(P)", "length_ang": 2.179, "bond_order": 0.47, "charge": -0.98, "hydrogen_bonds_accepted": 1, "angle_from_the_leaving_atom": 69}, {"atoms": "Hf6–O13", "group": "O(P)", "length_ang": 2.124, "bond_order": 0.57, "charge": -0.98, "hydrogen_bonds_accepted": 0, "angle_from_the_leaving_atom": 73}]}, {"point": "the products' complex", "molecules": "HfH₅PO₇ + HfH₆O₅", "free_energy_at_25_C_kJ_per_mol": {"ωB97M-V": -73.9, "PBE0-D3(BJ)": -71.2, "r²SCAN-D4": -77.3, "LC-ωPBE-D3(BJ)": -80.3, "ωB97M-V in C-PCM": -69.1}, "energy_without_thermal_terms_by_ωB97M-V_kJ_per_mol": -152.6, "centre": "Hf6", "centre's_charge": 1.85, "centre's_neighbours": [{"atoms": "Hf6–O5", "group": "OH(Hf), which leaves", "length_ang": 3.876, "bond_order": 0, "charge": -0.83, "hydrogen_bonds_accepted": 1}, {"atoms": "Hf6–O7", "group": "OH₂", "length_ang": 2.172, "bond_order": 0.45, "charge": -0.71, "hydrogen_bonds_accepted": 0}, {"atoms": "Hf6–O8", "group": "OH", "length_ang": 1.966, "bond_order": 0.96, "charge": -0.82, "hydrogen_bonds_accepted": 0}, {"atoms": "Hf6–O9", "group": "OH", "length_ang": 1.971, "bond_order": 0.93, "charge": -0.83, "hydrogen_bonds_accepted": 0}, {"atoms": "Hf6–O10", "group": "O(P)", "length_ang": 2.125, "bond_order": 0.57, "charge": -0.98, "hydrogen_bonds_accepted": 0}, {"atoms": "Hf6–O12", "group": "O(P)", "length_ang": 2.164, "bond_order": 0.49, "charge": -0.97, "hydrogen_bonds_accepted": 1}]}], "barrier": {"at_25_C_kJ_per_mol": {"ωB97M-V": 59.7, "PBE0-D3(BJ)": 51.8, "r²SCAN-D4": 53.2, "LC-ωPBE-D3(BJ)": 54.9, "ωB97M-V in C-PCM": 86.5}, "range_over_the_methods_kJ_per_mol": 34.7, "that_range_as_percent_of_ωB97M-V's_barrier": 58, "by_ωB97M-V_it_runs": "from intermediate 6, a side well that is reached more easily than that top, to saddle 4", "its_parts_by_ωB97M-V_kJ_per_mol": {"energy_in_a_vacuum": 86.9, "the_continuum": -36.5, "zero_point_energy": 0.5, "thermal_enthalpy": -7.3, "minus_T_times_entropy": 16.1}, "the_same_rise_by_the_structures'_B3LYP-D4_kJ_per_mol": 41.5}, "rates": [{"celsius": 25, "barrier_by_ωB97M-V_kJ_per_mol": 59.7, "log10_of_the_rate_per_second_with_1_mol_per_L_of_etchant": {"ωB97M-V": 2.3, "PBE0-D3(BJ)": 3.7, "r²SCAN-D4": 3.5, "LC-ωPBE-D3(BJ)": 3.2, "ωB97M-V in C-PCM": -2.4}}, {"celsius": 80, "barrier_by_ωB97M-V_kJ_per_mol": 62.2, "log10_of_the_rate_per_second_with_1_mol_per_L_of_etchant": {"ωB97M-V": 3.7, "PBE0-D3(BJ)": 4.8, "r²SCAN-D4": 4.6, "LC-ωPBE-D3(BJ)": 4.4, "ωB97M-V in C-PCM": -0.3}}, {"celsius": 160, "barrier_by_ωB97M-V_kJ_per_mol": 66.0, "log10_of_the_rate_per_second_with_1_mol_per_L_of_etchant": {"ωB97M-V": 5.0, "PBE0-D3(BJ)": 5.9, "r²SCAN-D4": 5.8, "LC-ωPBE-D3(BJ)": 5.6, "ωB97M-V in C-PCM": 1.8}}], "another_path": {"mechanism": "binding first: the metal takes a new group, beside its waters or in place of one, and the bond breaks afterwards", "points": ["the reactants' complex", {"point": "saddle 5", "what": "Between the two ends of its descents, Hf6–O13 forms.", "unstable_mode_per_cm": "51i", "that_mode_mostly_changes": ["Hf6–O13"], "free_energy_at_25_C_kJ_per_mol": {"ωB97M-V": -35.4, "PBE0-D3(BJ)": -35.3, "r²SCAN-D4": -40.0, "LC-ωPBE-D3(BJ)": -38.6, "ωB97M-V in C-PCM": -30.0}, "energy_without_thermal_terms_by_ωB97M-V_kJ_per_mol": -109.7, "centre": "Hf6", "centre's_charge": 1.86, "centre's_neighbours": [{"atoms": "Hf6–O5", "group": "O(Hf), which leaves", "length_ang": 1.984, "bond_order": 0.85, "charge": -0.84, "hydrogen_bonds_accepted": 0}, {"atoms": "Hf6–O4", "group": "OH", "length_ang": 1.993, "bond_order": 0.85, "charge": -0.88, "hydrogen_bonds_accepted": 0, "angle_from_the_leaving_atom": 113}, {"atoms": "Hf6–O7", "group": "OH", "length_ang": 1.979, "bond_order": 0.93, "charge": -0.84, "hydrogen_bonds_accepted": 0, "angle_from_the_leaving_atom": 105}, {"atoms": "Hf6–O8", "group": "OH", "length_ang": 2.022, "bond_order": 0.75, "charge": -0.84, "hydrogen_bonds_accepted": 1, "angle_from_the_leaving_atom": 110}, {"atoms": "Hf6–O13", "group": "OH(P)", "length_ang": 3.153, "bond_order": 0.06, "charge": -0.87, "hydrogen_bonds_accepted": 0, "angle_from_the_leaving_atom": 80}]}, {"point": "intermediate 4", "what": "an intermediate with the bond whole, and a new group other than water on the metal", "molecules": "Hf₂H₁₁PO₁₂", "free_energy_at_25_C_kJ_per_mol": {"ωB97M-V": -55.3, "PBE0-D3(BJ)": -46.4, "r²SCAN-D4": -55.9, "LC-ωPBE-D3(BJ)": -53.8, "ωB97M-V in C-PCM": -43.2}, "energy_without_thermal_terms_by_ωB97M-V_kJ_per_mol": -145.4, "centre": "Hf6", "centre's_charge": 1.74, "centre's_neighbours": [{"atoms": "Hf6–O5", "group": "O(Hf), which leaves", "length_ang": 2.0, "bond_order": 0.84, "charge": -0.83, "hydrogen_bonds_accepted": 0}, {"atoms": "Hf6–O4", "group": "OH", "length_ang": 1.98, "bond_order": 0.92, "charge": -0.83, "hydrogen_bonds_accepted": 0, "angle_from_the_leaving_atom": 102}, {"atoms": "Hf6–O7", "group": "OH", "length_ang": 1.997, "bond_order": 0.87, "charge": -0.86, "hydrogen_bonds_accepted": 0, "angle_from_the_leaving_atom": 101}, {"atoms": "Hf6–O8", "group": "OH₂", "length_ang": 2.291, "bond_order": 0.34, "charge": -0.71, "hydrogen_bonds_accepted": 0, "angle_from_the_leaving_atom": 85}, {"atoms": "Hf6–O9", "group": "OH₂", "length_ang": 2.279, "bond_order": 0.34, "charge": -0.72, "hydrogen_bonds_accepted": 0, "angle_from_the_leaving_atom": 159}, {"atoms": "Hf6–O13", "group": "OH(P)", "length_ang": 2.456, "bond_order": 0.23, "charge": -0.82, "hydrogen_bonds_accepted": 0, "angle_from_the_leaving_atom": 86}]}, {"point": "saddle 6", "what": "Between the two ends of its descents, H22 moves from O10 to O5 and H24 moves from O4 to O13.", "unstable_mode_per_cm": "769i", "that_mode_mostly_changes": ["O10–H22", "O5–H22"], "free_energy_at_25_C_kJ_per_mol": {"ωB97M-V": -41.0, "PBE0-D3(BJ)": -39.5, "r²SCAN-D4": -49.7, "LC-ωPBE-D3(BJ)": -47.2, "ωB97M-V in C-PCM": -33.6}, "energy_without_thermal_terms_by_ωB97M-V_kJ_per_mol": -100.7, "centre": "Hf6", "centre's_charge": 1.85, "centre's_neighbours": [{"atoms": "Hf6–O5", "group": "OH(Hf), which leaves", "length_ang": 2.078, "bond_order": 0.62, "charge": -0.84, "hydrogen_bonds_accepted": 0}, {"atoms": "Hf6–O7", "group": "OH", "length_ang": 1.98, "bond_order": 0.91, "charge": -0.85, "hydrogen_bonds_accepted": 0, "angle_from_the_leaving_atom": 118}, {"atoms": "Hf6–O8", "group": "OH", "length_ang": 1.993, "bond_order": 0.86, "charge": -0.87, "hydrogen_bonds_accepted": 0, "angle_from_the_leaving_atom": 122}, {"atoms": "Hf6–O9", "group": "OH", "length_ang": 2.031, "bond_order": 0.76, "charge": -0.81, "hydrogen_bonds_accepted": 1, "angle_from_the_leaving_atom": 90}, {"atoms": "Hf6–O12", "group": "OH(P)", "length_ang": 2.362, "bond_order": 0.29, "charge": -0.81, "hydrogen_bonds_accepted": 0, "angle_from_the_leaving_atom": 79}], "other_changing_bonds": [{"atoms": "O4–H24", "length_ang": 1.05, "bond_order": 0.6}, {"atoms": "O5–H22", "length_ang": 1.179, "bond_order": 0.43}, {"atoms": "O10–H22", "length_ang": 1.248, "bond_order": 0.38}, {"atoms": "O13–H24", "length_ang": 1.46, "bond_order": 0.23}]}, {"point": "intermediate 5", "what": "an intermediate with the bond whole, and a new group other than water on the metal", "molecules": "Hf₂H₁₁PO₁₂", "free_energy_at_25_C_kJ_per_mol": {"ωB97M-V": -48.5, "PBE0-D3(BJ)": -41.9, "r²SCAN-D4": -50.0, "LC-ωPBE-D3(BJ)": -51.7, "ωB97M-V in C-PCM": -48.9}, "energy_without_thermal_terms_by_ωB97M-V_kJ_per_mol": -120.3, "centre": "Hf6", "centre's_charge": 1.86, "centre's_neighbours": [{"atoms": "Hf6–O5", "group": "OH(Hf), which leaves", "length_ang": 2.105, "bond_order": 0.57, "charge": -0.81, "hydrogen_bonds_accepted": 0}, {"atoms": "Hf6–O7", "group": "OH", "length_ang": 1.971, "bond_order": 0.92, "charge": -0.84, "hydrogen_bonds_accepted": 0, "angle_from_the_leaving_atom": 132}, {"atoms": "Hf6–O8", "group": "OH", "length_ang": 1.976, "bond_order": 0.92, "charge": -0.85, "hydrogen_bonds_accepted": 0, "angle_from_the_leaving_atom": 114}, {"atoms": "Hf6–O9", "group": "OH", "length_ang": 2.039, "bond_order": 0.73, "charge": -0.82, "hydrogen_bonds_accepted": 1, "angle_from_the_leaving_atom": 87}, {"atoms": "Hf6–O12", "group": "OH(P)", "length_ang": 2.341, "bond_order": 0.3, "charge": -0.8, "hydrogen_bonds_accepted": 0, "angle_from_the_leaving_atom": 79}]}, {"point": "saddle 7", "what": "Between the two ends of its descents, H18 moves from O13 to O3 and H25 moves from O15 to O12.", "unstable_mode_per_cm": "804i", "that_mode_mostly_changes": ["O3–H18", "O13–H18"], "free_energy_at_25_C_kJ_per_mol": {"ωB97M-V": -42.1, "PBE0-D3(BJ)": -35.5, "r²SCAN-D4": -46.5, "LC-ωPBE-D3(BJ)": -48.3, "ωB97M-V in C-PCM": -40.8}, "energy_without_thermal_terms_by_ωB97M-V_kJ_per_mol": -112.8, "centre": "Hf6", "centre's_charge": 1.8, "centre's_neighbours": [{"atoms": "Hf6–O5", "group": "OH(Hf), which leaves", "length_ang": 2.138, "bond_order": 0.52, "charge": -0.81, "hydrogen_bonds_accepted": 0}, {"atoms": "Hf6–O7", "group": "OH", "length_ang": 2.038, "bond_order": 0.74, "charge": -0.84, "hydrogen_bonds_accepted": 1, "angle_from_the_leaving_atom": 129}, {"atoms": "Hf6–O8", "group": "OH", "length_ang": 1.988, "bond_order": 0.88, "charge": -0.86, "hydrogen_bonds_accepted": 0, "angle_from_the_leaving_atom": 115}, {"atoms": "Hf6–O9", "group": "OH", "length_ang": 1.944, "bond_order": 1.02, "charge": -0.79, "hydrogen_bonds_accepted": 0, "angle_from_the_leaving_atom": 92}, {"atoms": "Hf6–O13", "group": "OH(P)", "length_ang": 2.263, "bond_order": 0.35, "charge": -0.88, "hydrogen_bonds_accepted": 0, "angle_from_the_leaving_atom": 80}], "other_changing_bonds": [{"atoms": "O3–H18", "length_ang": 1.25, "bond_order": 0.37}, {"atoms": "O12–H25", "length_ang": 1.431, "bond_order": 0.24}, {"atoms": "O13–H18", "length_ang": 1.178, "bond_order": 0.44}, {"atoms": "O15–H25", "length_ang": 1.062, "bond_order": 0.58}]}, "intermediate 2", "saddle 3", "intermediate 3", "saddle 4", "the products' complex"], "barrier_at_25_C_kJ_per_mol": {"ωB97M-V": 59.7, "PBE0-D3(BJ)": 51.8, "r²SCAN-D4": 53.2, "LC-ωPBE-D3(BJ)": 54.9, "ωB97M-V in C-PCM": 86.5}}, "other_minima": [{"point": "intermediate 6", "what": "an intermediate with the bond whole, and a new group other than water on the metal", "molecules": "Hf₂H₁₁PO₁₂", "free_energy_at_25_C_kJ_per_mol": {"ωB97M-V": -129.2, "PBE0-D3(BJ)": -113.9, "r²SCAN-D4": -124.3, "LC-ωPBE-D3(BJ)": -128.4, "ωB97M-V in C-PCM": -154.1}, "energy_without_thermal_terms_by_ωB97M-V_kJ_per_mol": -205.2, "centre": "Hf6", "centre's_charge": 1.77, "centre's_neighbours": [{"atoms": "Hf6–O5", "group": "O(Hf), which leaves", "length_ang": 1.959, "bond_order": 0.93, "charge": -0.82, "hydrogen_bonds_accepted": 0}, {"atoms": "Hf6–O4", "group": "OH", "length_ang": 1.996, "bond_order": 0.88, "charge": -0.85, "hydrogen_bonds_accepted": 0, "angle_from_the_leaving_atom": 105}, {"atoms": "Hf6–O7", "group": "OH", "length_ang": 2.01, "bond_order": 0.82, "charge": -0.89, "hydrogen_bonds_accepted": 0, "angle_from_the_leaving_atom": 110}, {"atoms": "Hf6–O10", "group": "O(P)", "length_ang": 2.184, "bond_order": 0.48, "charge": -1.0, "hydrogen_bonds_accepted": 0, "angle_from_the_leaving_atom": 109}, {"atoms": "Hf6–O13", "group": "O(P)", "length_ang": 2.246, "bond_order": 0.39, "charge": -0.98, "hydrogen_bonds_accepted": 1, "angle_from_the_leaving_atom": 95}]}], "net_reaction": {"about": "That bond's reaction with the neutral reagent, between separate molecules in the continuum with no explicit water, each at 1 mol/L but for water, which is pure. Against eight measured equilibria, ωB97M-V's net reactions are 28 kJ/mol (109%) too favourable for the four in which HF replaces a borate's OH, and 6 (47%) off on average for the rest.", "smiles": "O=P(O)(O)O + [OH][Hf]([OH])([OH])[O][Hf]([OH])([OH])[OH] >> O=P(O)(O)[O][Hf]([OH])([OH])[OH] + [OH][Hf]([OH])([OH])[OH]", "free_energy_at_25_C_kJ_per_mol": {"ωB97M-V": -20.6, "PBE0-D3(BJ)": -20.7, "r²SCAN-D4": -17.9, "LC-ωPBE-D3(BJ)": -24.4, "CCSD(T)": -14.8, "ωB97M-V in C-PCM": -9.7}, "energy_without_thermal_terms_by_ωB97M-V_kJ_per_mol": -15.7}, "other_saddles_or_held_points": {"about": "These are the structures' own B3LYP-D4 energies, with no thermal terms, above the reactants' complex. None is on the paths above.", "list": [{"between": ["intermediate 6", "intermediate 1"], "is_a_saddle": true, "energy_kJ_per_mol": -33.0, "changing_bonds_ang": ["Hf–O 2.75"]}, {"between": ["intermediate 2", "an intermediate with the bond whole, and a new group other than water on the metal"], "is_a_saddle": true, "energy_kJ_per_mol": -31.6, "changing_bonds_ang": ["Hf–O 2.89"]}, {"between": ["the products' complex", "intermediate 2"], "is_a_saddle": true, "energy_kJ_per_mol": 1.3, "changing_bonds_ang": ["O–Hf 3.27"]}, {"between": ["the products' complex", "an intermediate with the bond whole, and a new group other than water on the metal"], "is_a_saddle": true, "energy_kJ_per_mol": 13.0, "changing_bonds_ang": ["O–Hf 3.23", "O–H 1.05", "O–H 1.46"]}, {"between": ["the reactants' complex", "a side reaction's product"], "is_a_saddle": false, "energy_kJ_per_mol": 16.8, "changing_bonds_ang": ["Hf–O 3.79"]}, {"between": ["intermediate 4", "intermediate 1"], "is_a_saddle": true, "energy_kJ_per_mol": 25.0, "changing_bonds_ang": ["O–H 1.23", "O–H 1.19"]}]}, "starts_in_the_search": 9818, "series": ["M(OH)₃–OM(OH)₃, in which what changes is the element M", "Hf(OH)₃ bound to a metal through O, in which what changes is the group that leaves", "Hf(OH)₃–OHf(OH)₃ with each etchant"], "structures_ang": {"the separate cluster": ["O -1.800 1.002 2.934", "Hf -0.548 -0.175 1.911", "O -1.511 -1.560 0.855", "O 0.728 -0.978 3.224", "O 0.408 0.819 0.498", "Hf 0.603 0.547 -1.441", "O 2.437 0.015 -1.981", "O -0.698 -0.933 -1.832", "O 0.066 2.229 -2.377", "H -2.575 1.449 2.565", "H -1.360 -1.530 -0.115", "H 1.362 -1.684 3.034", "H 3.184 -0.222 -1.414", "H -0.691 -1.492 -2.621", "H 0.396 2.512 -3.241"], "the reactants' complex": ["O -0.440 3.667 1.426", "Hf -0.927 2.002 0.427", "O -2.839 2.392 0.067", "O 1.276 1.698 0.231", "O -1.089 0.466 1.638", "Hf -0.604 -1.414 1.971", "O -1.364 -2.138 3.662", "O -1.107 -2.493 0.333", "O 1.370 -1.586 2.043", "O 0.807 -2.592 -1.429", "P 1.562 -1.232 -1.730", "O 2.764 -1.727 -2.669", "O 2.106 -0.635 -0.450", "O 0.737 -0.308 -2.584", "O -0.732 1.582 -1.723", "H -1.058 4.398 1.571", "H -3.365 2.888 -0.572", "H 1.630 0.786 -0.055", "H -2.108 -1.787 4.172", "H -2.004 -2.564 -0.024", "H 1.804 -1.298 1.206", "H 0.043 -2.539 -0.762", "H 3.406 -2.305 -2.223", "H 1.806 2.369 -0.227", "H -0.121 0.826 -2.057", "H -1.552 1.547 -2.241"], "saddle 1": ["O -0.416 3.673 1.470", "Hf -0.895 2.051 0.398", "O -2.808 2.431 0.048", "O 1.301 1.704 0.206", "O -1.018 0.453 1.528", "Hf -0.484 -1.405 1.911", "O -1.406 -2.043 3.541", "O -0.973 -2.586 0.337", "O 1.464 -1.550 2.333", "O 0.543 -2.517 -1.744", "P 1.400 -1.185 -1.777", "O 2.736 -1.637 -2.542", "O 1.703 -0.751 -0.360", "O 0.784 -0.138 -2.667", "O -0.677 1.743 -1.768", "H -1.039 4.394 1.638", "H -3.391 2.839 -0.604", "H 1.532 0.737 -0.034", "H -2.177 -1.653 3.976", "H -1.613 -3.311 0.383", "H 2.002 -1.357 1.543", "H -0.079 -2.581 -0.938", "H 3.245 -2.326 -2.082", "H 1.828 2.280 -0.370", "H -0.075 0.989 -2.127", "H -1.490 1.746 -2.298"], "intermediate 1": ["O 1.503 -1.727 -0.955", "Hf 0.381 -1.960 0.747", "O 0.112 -3.790 1.509", "O 1.943 -1.280 1.890", "O -0.735 -0.374 1.164", "Hf -1.308 1.229 0.162", "O -1.759 2.902 -1.380", "O -2.463 2.180 1.481", "O -2.292 0.061 -1.186", "O 2.509 0.656 -1.153", "P 2.139 1.752 -0.075", "O 0.603 1.946 -0.106", "O 2.532 1.174 1.342", "O 2.894 3.004 -0.343", "O -1.369 -2.368 -0.705", "H 2.088 -0.270 -1.067", "H -0.660 -4.180 1.941", "H 2.291 0.201 1.550", "H -2.677 3.096 -1.630", "H -2.652 1.864 2.376", "H -2.648 0.383 -2.026", "H -1.779 -1.508 -1.029", "H -1.312 3.760 -1.289", "H 2.743 -1.796 2.072", "H -1.247 -2.943 -1.475", "H 1.160 -2.011 -1.816"], "saddle 2": ["O -1.130 -2.585 2.591", "Hf -0.479 -0.644 1.540", "O -2.414 -0.636 0.907", "O 0.919 -1.767 0.590", "O -0.002 0.970 0.356", "Hf -0.366 1.339 -1.676", "O -2.470 1.128 -0.973", "O -0.784 -0.061 -3.030", "O -0.589 3.217 -2.273", "O 2.960 -0.721 -0.739", "P 2.855 0.871 -0.858", "O 1.681 1.151 -1.860", "O 4.167 1.393 -1.333", "O 2.377 1.408 0.514", "O -0.041 0.080 3.327", "H -1.505 -3.300 2.049", "H -3.180 -0.756 1.489", "H 1.005 -2.720 0.741", "H -2.591 0.429 -0.243", "H -0.110 -0.476 -3.587", "H -0.761 3.516 -3.177", "H 1.137 1.240 0.536", "H -0.500 -3.009 3.199", "H 2.183 -1.141 -0.252", "H -3.165 0.993 -1.636", "H 0.805 0.080 3.798"], "intermediate 2": ["O -1.500 0.458 3.617", "Hf -0.575 0.212 1.891", "O 0.526 -1.461 2.291", "O -1.792 1.839 0.934", "O -1.182 -0.728 0.119", "Hf -0.623 -0.262 -2.009", "O -0.151 0.204 -3.847", "O -1.657 1.457 -1.598", "O -1.725 -1.893 -2.399", "O 2.165 -2.067 0.387", "P 2.578 -0.876 -0.567", "O 2.988 0.345 0.356", "O 1.323 -0.438 -1.353", "O 3.729 -1.283 -1.413", "O 1.054 1.398 1.765", "H -2.346 0.105 3.926", "H 0.897 -1.640 3.167", "H -1.780 1.816 -0.086", "H 0.071 0.435 -4.752", "H -1.646 2.203 -2.215", "H -1.841 -2.236 -3.297", "H 1.514 -1.839 1.141", "H 2.238 0.768 0.891", "H -1.684 2.760 1.220", "H 0.957 2.350 1.608", "H -1.539 -1.625 0.221"], "saddle 3": ["O -0.684 1.608 3.482", "Hf -0.798 0.358 1.984", "O -1.115 -1.344 2.973", "O -2.476 1.085 1.097", "O -0.566 -0.848 0.173", "Hf -0.394 -0.555 -1.941", "O -1.923 0.961 -1.418", "O 0.165 0.717 -3.348", "O -1.542 -1.909 -2.786", "O 2.794 -1.868 0.255", "P 2.646 -1.027 -1.123", "O 2.300 0.418 -0.764", "O 1.379 -1.621 -1.837", "O 3.907 -1.259 -1.886", "O 1.167 1.006 1.375", "H -0.469 2.276 4.139", "H -1.103 -1.394 3.939", "H -2.229 1.095 -0.458", "H -1.913 1.822 -1.863", "H 0.508 1.619 -3.348", "H -1.832 -1.923 -3.709", "H 2.042 -1.750 0.861", "H 1.658 0.756 0.484", "H -2.915 1.877 1.440", "H 1.688 1.653 1.872", "H -0.294 -1.752 0.405"], "intermediate 3": ["O -1.692 2.864 1.719", "Hf -0.046 2.227 0.906", "O -0.406 2.674 -1.031", "O 1.247 3.472 1.791", "O -0.438 0.190 1.403", "Hf -0.232 -1.727 0.465", "O 0.027 -3.743 -0.581", "O -1.847 -2.440 1.374", "O 1.299 -2.342 1.579", "O 1.120 -0.882 -1.095", "P 0.045 -0.791 -2.240", "O -1.210 -1.208 -1.406", "O 0.328 -1.622 -3.443", "O -0.092 0.712 -2.715", "O 1.862 1.263 0.177", "H -2.498 3.123 2.173", "H -1.188 3.192 -1.274", "H 0.948 4.202 2.352", "H 0.934 -4.052 -0.745", "H -2.795 -2.436 1.191", "H 2.204 -2.598 1.358", "H 1.709 0.449 -0.391", "H -0.473 -3.917 -1.396", "H -0.231 1.433 -2.018", "H -1.084 0.132 2.127", "H 2.510 1.825 -0.278"], "saddle 4": ["O -0.144 0.352 3.833", "Hf -0.775 -0.099 1.982", "O -2.167 -1.398 2.383", "O -1.958 1.301 1.042", "O 0.400 -1.310 0.814", "Hf -0.081 -0.174 -2.088", "O -1.133 1.572 -1.329", "O -0.342 0.174 -4.002", "O -1.515 -1.460 -1.655", "O 2.866 -1.071 0.089", "P 2.639 -0.423 -1.341", "O 1.636 0.780 -1.145", "O 1.678 -1.362 -2.152", "O 3.947 -0.108 -1.964", "O 0.879 1.331 1.343", "H -0.603 0.021 4.618", "H -2.854 -2.053 2.531", "H -1.510 1.510 -0.360", "H -0.698 2.436 -1.416", "H 0.296 0.594 -4.598", "H -1.679 -1.858 -0.788", "H 1.957 -1.230 0.517", "H 1.208 1.224 0.405", "H -2.921 1.198 1.089", "H 0.757 2.280 1.500", "H 0.116 -2.228 0.694"], "the products' complex": ["O 1.690 -2.181 -2.717", "Hf 1.534 -0.643 -1.437", "O 3.018 0.461 -2.040", "O -0.183 -1.901 -0.635", "O 2.198 -0.936 0.496", "Hf -0.824 1.039 1.906", "O 0.523 -0.608 2.341", "O -1.340 1.612 3.715", "O 0.645 2.209 1.305", "O -2.384 1.811 0.687", "P -2.882 0.467 0.045", "O -1.891 -0.496 0.817", "O -2.478 0.445 -1.480", "O -4.328 0.168 0.185", "O 0.038 0.704 -1.819", "H 2.346 -2.181 -3.428", "H 3.742 1.017 -2.343", "H -0.676 -2.421 -1.289", "H 1.242 -0.787 1.601", "H -2.139 1.349 4.196", "H 1.024 2.164 0.414", "H -0.862 -1.428 -0.072", "H 0.143 -1.465 2.595", "H -1.468 0.557 -1.644", "H 3.046 -0.541 0.746", "H 0.267 1.587 -2.144"], "saddle 5": ["O 0.917 2.085 0.100", "Hf -1.069 1.720 0.111", "O -2.793 2.641 -0.274", "O 1.144 -1.708 2.292", "O -1.354 -0.059 0.855", "Hf -0.523 -1.826 1.205", "O -1.859 -2.802 2.291", "O -0.243 -2.830 -0.528", "O -1.069 2.820 2.079", "O 2.026 -2.341 -1.711", "P 2.212 -0.760 -1.768", "O 3.640 -0.471 -2.102", "O 1.854 -0.355 -0.254", "O 1.176 -0.135 -2.687", "O -0.860 1.107 -1.955", "H 1.392 2.841 -0.274", "H -2.950 3.541 -0.591", "H 1.600 0.610 -0.136", "H -1.657 -3.470 2.962", "H -0.749 -3.615 -0.783", "H -1.895 2.897 2.587", "H 1.139 -2.608 -1.309", "H -0.357 2.659 2.720", "H 1.919 -1.292 1.882", "H -0.012 0.565 -2.257", "H -1.628 0.786 -2.453"], "intermediate 4": ["O 0.445 2.642 0.139", "Hf -1.458 2.021 -0.109", "O -2.885 3.391 0.049", "O -1.537 -2.250 2.388", "O -1.449 0.599 1.216", "Hf -0.305 -1.026 1.437", "O 0.843 -0.485 2.979", "O -0.958 -1.551 -0.695", "O 1.147 -2.695 0.892", "O 1.747 -1.746 -1.472", "P 2.042 -0.268 -1.357", "O 3.456 0.187 -1.427", "O 1.366 0.156 0.078", "O 1.199 0.570 -2.419", "O -1.423 0.902 -1.810", "H 0.867 3.373 -0.336", "H -3.598 3.487 0.696", "H 1.883 -2.814 1.514", "H 1.640 0.060 2.924", "H -0.211 -1.878 -1.242", "H 1.549 -2.506 -0.009", "H -1.281 -0.747 -1.182", "H 1.218 1.150 0.156", "H -2.503 -2.231 2.416", "H 0.215 0.627 -2.256", "H -2.012 1.032 -2.568"], "saddle 6": ["O 0.577 2.143 2.855", "Hf -0.459 0.790 1.876", "O -1.916 0.113 3.027", "O 0.655 -1.030 2.225", "O 0.303 0.639 -0.037", "Hf -0.440 0.023 -1.878", "O 0.365 0.816 -3.503", "O -1.369 -1.726 -2.104", "O -2.047 1.238 -1.629", "O 2.673 0.200 -0.208", "P 2.719 -1.309 -0.530", "O 1.450 -1.376 -1.643", "O 2.259 -2.148 0.652", "O 3.955 -1.774 -1.225", "O -1.962 2.012 0.820", "H 0.452 2.406 3.779", "H -2.681 -0.464 2.905", "H 0.535 -1.572 3.019", "H 0.506 0.408 -4.369", "H -2.319 -1.826 -2.261", "H -2.089 1.791 -0.170", "H 1.475 0.517 -0.056", "H 1.325 -2.257 -2.035", "H 1.328 -1.505 1.575", "H -2.456 1.790 -2.311", "H -2.840 2.100 1.223"], "intermediate 5": ["O 0.820 2.151 2.608", "Hf -0.468 0.828 1.902", "O -1.746 0.621 3.389", "O 0.369 -1.025 2.067", "O 0.255 0.843 -0.133", "Hf -0.450 0.032 -1.943", "O -1.321 -1.683 -2.372", "O 0.338 0.855 -3.558", "O -2.117 1.177 -1.682", "O 2.815 0.279 -0.247", "P 2.766 -1.188 -0.562", "O 1.447 -1.293 -1.588", "O 2.304 -2.034 0.691", "O 3.915 -1.866 -1.215", "O -2.170 1.726 0.819", "H 0.817 2.515 3.505", "H -2.665 0.489 3.649", "H 0.191 -1.562 2.853", "H -1.529 -2.468 -1.847", "H 0.552 0.395 -4.382", "H -2.259 1.558 -0.185", "H 1.261 0.795 -0.112", "H 1.351 -2.167 -2.007", "H 1.542 -1.624 1.237", "H -2.964 0.968 -2.102", "H -3.053 1.679 1.219"], "saddle 7": ["O 3.729 -0.019 0.314", "Hf 1.939 -0.513 1.023", "O 0.673 0.977 1.755", "O 2.473 -1.211 2.755", "O 1.123 0.133 -0.911", "Hf -0.604 1.185 -1.605", "O -2.430 0.444 -2.126", "O -0.734 3.076 -1.005", "O 0.121 1.363 -3.400", "O -2.561 -0.587 2.355", "P -2.246 -0.670 0.901", "O -1.579 -1.945 0.407", "O -1.318 0.578 0.455", "O -3.569 -0.422 0.047", "O 0.881 -2.327 0.520", "H 1.767 -0.003 -1.625", "H 0.573 1.080 2.714", "H -0.430 0.824 1.188", "H -3.316 -0.139 -0.888", "H -0.433 3.835 -1.525", "H 0.491 1.308 -4.285", "H 1.036 -3.096 1.092", "H -2.622 0.125 -3.019", "H 2.659 -1.612 3.609", "H -0.170 -2.184 0.460", "H 4.549 -0.202 0.794"], "intermediate 6": ["O 0.845 -0.051 1.915", "Hf 0.029 1.731 0.757", "O -0.037 3.457 -0.274", "O -3.794 -1.306 -0.595", "O -1.473 0.733 -0.062", "Hf -1.902 -0.888 -1.075", "O -2.133 -0.434 -3.019", "O -0.828 2.353 2.451", "O 2.088 2.491 1.508", "O -1.183 -2.627 0.033", "P 0.308 -2.583 -0.399", "O 1.303 -2.353 0.694", "O 0.235 -1.453 -1.472", "O 0.714 -3.961 -1.093", "O 1.406 0.813 -0.792", "H 0.382 -0.259 2.741", "H 0.185 3.536 -1.211", "H 2.569 3.137 0.966", "H -1.388 -0.276 -3.616", "H 1.078 -0.073 -1.122", "H 2.747 1.851 1.823", "H -0.423 2.744 3.236", "H 1.050 -0.928 1.468", "H -4.262 -2.136 -0.439", "H 0.133 -4.235 -1.824", "H 2.352 0.719 -0.600"]}, "run_times": ["search by a learned potential (OrbMol-v2) plus a model of solvation (26 atoms): 703 s on 32 vCPUs (AMD EPYC).", "convergence of saddles, with the descents to their ends, by B3LYP-D4 in C-PCM water, in PySCF, 16 runs (26 atoms): 579 to 2,778 s each on 16 vCPUs (AMD EPYC, Intel Xeon).", "relaxation of the lowest candidates by B3LYP-D4 in C-PCM water, in PySCF, 13 runs (26 atoms): 186 to 1,280 s each on 16 vCPUs (AMD EPYC, Intel Xeon).", "search by a learned potential (OrbMol-v2) plus a model of solvation, 6 runs (11 to 26 atoms): 87 to 3,486 s each on 16 vCPUs (AMD EPYC).", "vibrations by B3LYP-D4 in C-PCM water, in PySCF, 18 runs (26 atoms): 744 to 1,686 s each on 32 vCPUs (AMD EPYC, Intel Xeon).", "def2-TZVPD single points in PySCF, in four functionals in SMD water, and in ωB97M-V also in C-PCM and a vacuum, 22 runs (26 atoms): 988 to 1,737 s each on 8 vCPUs (AMD EPYC, Intel Xeon).", "relaxation of the lowest candidates by B3LYP-D4 in C-PCM water, in PySCF, 2 runs (14 to 15 atoms): 258 to 427 s each on 8 vCPUs (AMD EPYC, Intel Xeon).", "vibrations by B3LYP-D4 in C-PCM water, in PySCF, 2 runs (14 to 15 atoms): 200 to 311 s each on 16 vCPUs (AMD EPYC).", "relaxation of the lowest candidates by B3LYP-D4 in C-PCM water, in PySCF, 3 runs (8 to 11 atoms): 66 to 189 s each on 4 vCPUs (AMD EPYC).", "vibrations by B3LYP-D4 in C-PCM water, in PySCF, 3 runs (8 to 11 atoms): 79 to 174 s each on 4 vCPUs (AMD EPYC).", "search by a learned potential (OrbMol-v2) plus a model of solvation, 2 runs (8 to 9 atoms): 161 to 290 s each on 4 vCPUs (AMD EPYC).", "def2-TZVPD single points in PySCF, in four functionals in SMD water, and in ωB97M-V also in C-PCM and a vacuum, 5 runs (8 to 15 atoms): 99 to 422 s each on 4 vCPUs (AMD EPYC)."]}